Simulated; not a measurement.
{"formula": "CsNa2VSe4", "space_group": "I-42m", "property": "effective masses", "method": {"name": "r²SCAN+rVV10 without spin–orbit coupling or phonons, as the bare bands' conductivity masses, averaged over each edge's carriers at 300 K", "program": "The DFT code and BoltzTraP2 26.3.1", "known_error": "In our tests against HSE06 with spin–orbit coupling, r²SCAN's mean masses were 8% off for the electrons of 12 semiconductors and 13% off for the holes of nine, which were mostly too light."}, "notes": ["A carrier's mass is the harmonic mean over directions.", "The distance to the next band is the least at one k-point, among the states within 0.1 eV of the edge.", "Coordinates of k are in the reciprocal axes of the conventional cell.", "The remaining notes are on the crystal's structure and ground state.", "The gap in r²SCAN+rVV10 is typically 20 to 30% too narrow, by our tests."], "structure": {"cell": {"a": 7.45, "c": 8.94}, "sites": [["Cs", "2a", 0, 0, 0], ["Na", "4d", 0, 0.5, 0.25], ["V", "2b", 0, 0, 0.5], ["Se", "8i", 0.1775, 0.1775, 0.3542]], "relaxed_in": "r²SCAN+rVV10", "starting_structure": "a calculated one from the Alexandria database"}, "values": {"electron_mass_mₑ": 1.2, "electron_masses_by_direction_mₑ": {"in the ab plane": 1.4, "along c": 0.98}, "electron_density_of_states_mass_mₑ": 1.2, "effective_density_of_conduction_states_at_300_K_per_cm3": 3.2e+19, "conduction_bottom_at": "zone-boundary point k = (0, 0, 1)", "distance_to_the_next_conduction_band_eV": 0.18, "hole_mass_mₑ": 1.8, "hole_masses_by_direction_mₑ": {"in the ab plane": 2.0, "along c": 1.5}, "hole_density_of_states_mass_mₑ": 2.9, "effective_density_of_valence_states_at_300_K_per_cm3": 1.3e+20, "valence_top_at": "zone-boundary point k = (0, 0, 1)", "distance_to_the_next_valence_band_eV": 0.0}, "ground_state": {"method": "r²SCAN+rVV10", "program": "dft", "energy_above_hull_meV_per_atom": 40, "magnetic_order": "none"}, "run_times": {"this_property": ["r²SCAN+rVV10 single point with band energies, 2 runs (8 atoms, 45 k-points): 20 s (bands at 27 k-points) and 26 s (bands at 36 k-points) on 4 vCPUs (Intel Xeon).", "r²SCAN+rVV10 single point with band energies, 4 runs (8 atoms, 45 k-points): from 15 s (bands at 251 k-points) to 35 s (bands at 320 k-points) on 16 vCPUs, summing to 98 s.", "BoltzTraP2, band interpolation and Boltzmann transport (8 atoms, 5 bands, 416 irreducible k-points): 9 s on 4 vCPUs (AMD EPYC).", "Together these used 30 vCPU-minutes."]}}